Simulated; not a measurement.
{"formula": "RhAs2", "space_group": "P2_1/c", "property": "point defect", "of": {"defect": "Rh vacancy"}, "method": {"name": "r²SCAN supercell at one k-point, searched from several starting structures in PBEsol, corrected for its size, and set against HSE06's band edges", "program": "VASP 6.6.1, with our DFT code for the band edges and the permittivity, and pydefect 0.10.1 for the correction", "known_error": "This sort of defect wasn't checked systematically, but donors' levels deeper than 0.1 eV were 0.4 eV from measured ones on average, and anion vacancies' 0.6 eV; formation energies were 0.5 eV off for Schottky and Frenkel pairs, nearly all in halides, and a like calculation of neutral oxygen vacancies was 0.8 eV off."}, "notes": ["Charges from +3 to −3 were calculated, in a supercell of 72 atoms whose images lie 11.3 Å apart. There, at one mean-value k-point, away from Γ, VASP relaxed 15 defect structures with PBEsol, and then, with r²SCAN, the best at each charge that the defect held. A relaxation stops, often at its first step in the second functional, once it is predicted to gain under 4 meV more in the first or 8 meV in the second, and that gain is counted. One that runs out of steps may have up to 50 meV left. The size correction (after Kumagai and Oba) uses a static permittivity of 28 to 30 by axis, from our DFT code's perturbation theory with r²SCAN. That functional gives this crystal a direct gap of only 0.54 eV, so the permittivity is a rough one, from a coarse k-mesh that avoids the points of high symmetry.", "This method has missed carriers that trap themselves on low-spin Co in its oxides, so it may miss one on Rh here, and a level near a band edge may in truth be deeper."], "caution": "Some of these results are doubtful; see the notes after them.", "values": {"host_band_gap_eV": 0.72, "stable_charges": null, "transition_levels": [{"charges": "0/-1", "above_valence_band_eV": null, "below_conduction_band_eV": null}, {"charges": "-1/-2", "above_valence_band_eV": null, "below_conduction_band_eV": null}], "formation_energy_with_fermi_level_at_valence_band_top_eV": {"0": 3.46, "-1": null, "-2": 4.1, "-3": 4.97}, "formation_energy_with_fermi_level_in_mid_gap_eV": null, "growth_for_these_energies": {"favours_the_defect": "most", "chemical_potentials_from_elements_at_0_K_eV": {"Rh": -1.16}, "in_equilibrium_with": ["solid RhAs₃ from the Materials Project"]}, "opposite_growth": {"chemical_potentials_from_elements_at_0_K_eV": {"Rh": -0.48}, "in_equilibrium_with": ["solid Rh₂As from the Materials Project"], "adds_to_formation_energy_eV": 0.68}, "unpaired_electrons": {"0": 1, "-1": 0, "-2": 1}}, "structure": {"cell": {"a": 6.092, "b": 6.106, "c": 6.178, "beta": 114.17}, "sites": [["Rh", "4e", 0.2278, 0.0009, 0.2114], ["As", "4e", 0.1614, 0.1291, 0.8182], ["As", "4e", 0.3434, 0.6274, 0.1311]], "relaxed_in": "r²SCAN", "starting_structure": "a calculated one from the Materials Project"}, "ground_state": {"method": "r²SCAN", "program": "our DFT code", "energy_above_hull_meV_per_atom": 0, "magnetic_order": "none"}, "notes_on_the_results": {"notes": ["Aligned by the mean electrostatic potential, HSE06's valence-band top lies 0.19 eV below r²SCAN's, and its conduction-band bottom 0.11 eV above r²SCAN's, whose gap is 0.43 eV with the supercell's settings. Unless it is said below, a deep level stays put while those edges move, so its depth changes by that edge's shift.", "At a charge of 0 the hole has a wide orbital made of the band's own states, so that hole's energy is counted from the valence-band top, and moves with it from r²SCAN to HSE06.", "At a charge of 0, with one unpaired electron and 38% of the atoms' spin on two As and one Rh, its 6 nearest As (at first 2.42 to 2.52 Å away) move about 0.05 Å inwards, and its nearest Rh (at first 2.93 Å away) moves about 0.05 Å outwards. At a charge of −1, its 6 nearest As (at first 2.42 to 2.52 Å away) move about 0.05 Å inwards, and its nearest Rh (at first 2.93 Å away) moves about 0.05 Å outwards. At a charge of −2, with one unpaired electron and 41% of the atoms' spin on two As and two Rh, its 6 nearest As (at first 2.42 to 2.52 Å away) move by up to 0.2 Å inwards, and its nearest Rh (at first 2.93 Å away) moves about 0.05 Å inwards.", "The following capture's numbers are only for information, and aren't settled, since the energy of one of its two charges isn't. At a charge of −2 the defect can capture a hole from the valence-band top, which frees 0.42 eV. Its luminescence isn't settled, since with the atoms held the charge of −1 came out below its relaxed state, so these numbers are only for information. The relaxation is −0.06 eV within the cell, and −0.05 eV with the correction for its size, which would put the emission's peak at 0.46 eV.", "These further numbers aren't settled. A state at a charge of +1 isn't counted, since a carrier is too loosely held for this method to be trusted on its energy. If it is counted, then by r²SCAN's own states, at +1, 0, −1, −2 and −3, (+1/0) lies 0.03 eV above the valence-band top. A carrier in a wide orbital is counted from its band edge there, and moves with it from r²SCAN to HSE06. The energy of so spread a hole depends on the cell. At its one k-point, the perfect crystal's highest filled level lies 0.18 eV below the valence-band top.", "At a charge of −1 the search missed a lower structure, that of the next charge, so its energy and levels aren't settled. That charge may be the lowest in mid-gap, so the energy there isn't settled. Two or more of the vacancy's holes can bond the anions around it in many ways, and the search began from few of those. In our tests on cations' vacancies a wider one lowered some states by over 1 eV, and changed the stable charges of 25 of 38, mostly by adding a positive one low in the gap. So at the charges that hold that many holes the energy may be too high, and a stable charge or a level may be missing or wrong.", "These numbers aren't settled, and are only for information. The charges that came out stable are 0, −1 and −2. With the Fermi level at the valence-band top, the formation energy came out at 3.68 eV at a charge of −1. Counted from the valence-band top, the runs put the level (0/−1) at 0.22 eV and the level (−1/−2) at 0.42 eV. In mid-gap the formation energy came out at 3.32 eV.", "At a charge of −3, where it isn't stable, the last carriers may be the band's own, which only so small a cell holds near the defect.", "The remaining notes are on the crystal's structure and ground state.", "An estimate puts this formula's other structure higher. It rests on a stored DFT result in ABINIT's r²SCAN, shifted by a fit to the scale of our DFT code's r²SCAN. Only the shift depends on a structure that a learned potential relaxed.", "In r²SCAN, a gap as narrow as this crystal's is often half the real one, or less."]}, "run_times": {"this_property": ["Our DFT code, r²SCAN single point (12 atoms, 48 k-points): 6 s on 4 vCPUs (AMD EPYC).", "Our DFT code, HSE06 single point with band energies (12 atoms, 72 k-points, bands at 7 k-points): 2.9 min on 16 vCPUs (AMD EPYC).", "Our DFT code, r²SCAN single point with band energies (12 atoms, 96 k-points, bands at 4 k-points): 9 s on 4 vCPUs (AMD EPYC).", "Our DFT code, r²SCAN DFPT permittivity and Born charges with their ground state (12 atoms, 40 k-points): 3.3 min on 16 vCPUs (AMD EPYC).", "Our DFT code, r²SCAN DFPT Γ-point phonons with their ground state (12 atoms, 40 k-points): 11 min on 16 vCPUs (AMD EPYC).", "pydefect, finite-size charge corrections, 19 runs: 2 to 4 s each on 4 vCPUs, summing to 43 s.", "Its runs, timed or not, include those on the perfect crystal, and any on an element, but not those behind its hull of competing phases."]}}